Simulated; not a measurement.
{"formula": "Sr2Rh3Sn", "space_group": "R-3m", "property": "optical response and colour of a metal", "method": {"name": "r²SCAN", "program": "dft", "known_error": "In our tests on 21 metals, its reflectance near 633 nm missed the measured one by 4 percentage points in the median, but by 19 to 28 in copper, TiN and AuAl₂, and in an earlier test by 38 in VN."}, "notes": ["The spectrum is that of independent particles, without local fields or spin–orbit coupling. The free electrons' damping isn't calculated, but taken as 0.1 eV. The transitions between bands are smeared by 0.1 eV, and their lifetimes, which would smooth peaks and dips, are left out.", "A reflectance is a flat surface's at normal incidence, and the colour is that of its mirror reflection in daylight. They and ε are means over polarisations. The film is free-standing and has that mean ε, and the sunlight is AM1.5G. The sphere is far smaller than the wavelength, and a value for a range is a mean over photon energy.", "The lowest plasmon is taken as the first energy at which ε₁ rises through zero with an ε₂ under 2, or under 5 if that zero is sharp. The strongest peak of energy loss can lie far higher. Over 8 eV ε₁ often grazes zero, so the plasmon can be many eV wide, and another zero could have counted. Its energy hasn't been tested against measurement."], "values": {"unscreened_plasma_energy_of_free_electrons_eV": 3.82, "least_unscreened_plasma_energy_over_polarisations_eV": 3.47, "polarisation_of_plasmon_and_onset": "along c", "lowest_plasmon_eV": 10.92, "interband_onset_eV": null, "reflectance_percent": {"450 nm": 52, "550 nm": 59, "633 nm": 60, "650 nm": 59}, "permittivity_at_633_nm": {"ε1": -5.9, "ε2": 19}, "interband_ε2": {"0.5 eV": 52, "0.75 eV": 43, "1 eV": 28, "1.25 eV": 29, "1.5 eV": 28, "2 eV": 19, "3 eV": 7.5, "5 eV": 6.5}, "plasmonic_quality_−ε1/ε2_at_633_nm": 0.31, "colour_CIELAB": {"L*": 81, "a*": -1, "b*": 7, "C*": 7}, "sunlight_absorbed_by_an_opaque_piece_percent": 41, "daylight_through_a_10_nm_film_percent": 28, "width_of_hyperbolic_range_eV": 0.0, "absorption_of_a_small_sphere_in_water_um2_per_um3": {"400 to 700 nm": 24, "700 to 1350 nm": 5.4}, "mean_interband_ε2_from_800_to_2500_nm": 35}, "structure": {"cell": {"a": 5.792, "c": 12.745}, "sites": [["Sr", "6c", 0, 0, 0.3732], ["Rh", "9d", 0.5, 0, 0.5], ["Sn", "3a", 0, 0, 0]], "relaxed_in": "r²SCAN", "starting_structure": "a calculated one from the Open Quantum Materials Database"}, "ground_state": {"method": "r²SCAN", "program": "dft", "energy_above_hull_meV_per_atom": 0, "magnetic_order": "none"}, "notes_on_the_results": {"notes": ["The free electrons' plasma energy is 3.82 eV (3.5 across c and 4.4 along c). The plasmon is given for light polarised along c, where the crystal conducts best. That polarisation's ε₁ first rises through zero at 1.03 eV, but with an ε₂ of 24 that is too damped to count as a plasmon. The lowest zero that is sharp, or has little loss, is the plasmon at 10.92 eV.", "For light polarised along c, the ε₂ of the transitions between bands is already over 1 at 0.3 eV, the lowest energy that is looked at, so no onset is given. A clear window, in which it stays under 1 just above the plasmon, is looked for only where the plasmon lies under 5 eV.", "At 633 nm, depending on the polarisation, it reflects 59% across c and 62% along c, a contrast of 3 points.", "The absorption of a small sphere of it in water has no strong, clear peak between 0.5 and 5 eV, but rises to 70 μm² per μm³ by 5 eV. The sphere's plasmon needs ε₁ near −3.5 and a small ε₂.", "From 6.36 eV to 8 eV, the highest that is looked at, ε₁ is negative for one polarisation and positive for another, and that is the widest of several such stretches. But to count as hyperbolic it has to be larger in size than ε₂ in both, and no such range is 0.05 eV wide. Within that stretch it comes nearest at 6.80 eV, where ε is 0.88 + 3.3i across c and −1.8 + 2.4i along c."]}, "run_times": {"this_property": ["r²SCAN single point with independent-particle optics (6 atoms, 8×8×8 k-mesh, 104 bands, k·p interpolation between the k-points): 65 s on 4 vCPUs (AMD EPYC)."]}}